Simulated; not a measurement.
{"formula": "ScZrFeNi", "space_group": "P4mm", "property": "magnetocrystalline anisotropy and orbital moments", "method": {"name": "r²SCAN with spin–orbit coupling, in the projected form, by second variation, summed by tetrahedra", "program": "dft", "known_error": "On 20 ferromagnetic metals in our tests, given their measured structures and orders, it had the measured easy direction for 16 and the anisotropy constant within a factor of two for 10, but another order can reverse its sign. r²SCAN has no unique form for spins that can tilt. On 60 random magnets with small cells, in the DFT code but with smearing, older PAW data and coarser k-meshes, the spin–orbit part in its multicollinear form, which we trust less, differed from the projected form's by a median of 21%, and had the other sign for 6. In the projected form, second variation came within 10% of self-consistent runs for 56 of the 58 of those that had both."}, "notes": ["The anisotropy is for 0 K, and includes the dipolar energy. We haven't tested the orbital moments against measurements.", "The remaining notes are on the crystal's structure and ground state.", "r²SCAN puts the magnetic metals Cr, Fe and Co too low in energy beside many of their compounds, so one that has been made can seem unstable, most of all where that element is among its competing phases.", "r²SCAN can give a metal moments that are too large, or that the real one lacks, and can choose the wrong order."], "structure": {"cell": {"a": 3.186, "c": 6.314}, "sites": [["Sc", "1a", 0, 0, 0], ["Zr", "1a", 0, 0, 0.4904], ["Fe", "1b", 0.5, 0.5, 0.2576], ["Ni", "1b", 0.5, 0.5, 0.7421]], "relaxed_in": "r²SCAN", "starting_structure": "a calculated one from the Alexandria database"}, "values": {"anisotropy_constant_MJ_per_m3": -0.19, "anisotropy_energy_meV_per_magnetic_atom": -0.077, "easy_plane_at_right_angles_to": "c", "direction_is_clear_of_the_k_point_error": true, "spin_magnetisation_T": 0.15, "orbital_moments_μB": {"spins along c": {"Sc": -0.004, "Zr": -0.011, "Fe": 0.025, "Ni": 0.008}, "spins along a": {"Sc": -0.005, "Zr": -0.009, "Fe": 0.03, "Ni": 0.015}}}, "ground_state": {"method": "r²SCAN", "program": "dft", "energy_above_hull_meV_per_atom": 117, "magnetic_order": "ferromagnetic"}, "notes_on_the_results": {"notes": ["Spin–orbit coupling is added to the collinear state by second variation. In r²SCAN the spin moments within atomic spheres are Sc −0.22, Zr −0.25, Fe 1.54, Ni 0.20 μB.", "The spins lie in the plane at right angles to c. Along c they cost 0.077 meV per magnetic atom more, so K = −0.192 MJ/m³, to within about 0.056 from the k-points and how they are summed.", "In meV per magnetic atom, the energy along a less that along c is made of −0.068 from spin–orbit coupling in second variation with smearing, −0.003 from removing the smearing and −0.006 from the dipolar fields between the atoms (without a sample's shape). Half the change in each element's spin–orbit energy is Sc −0.003, Zr +0.017, Fe −0.089, Ni +0.006. That splits what two elements cause together equally between them, and would add up to the first part if second order were exact.", "Orbital moments are means over a site's atoms, projected on orthogonalised (Löwdin) atomic orbitals, in second variation, and positive where parallel to the atom's spin.", "The anisotropy field 2|K|/M would be 3.22 T, but no field, magnetic hardness or energy product is given as a value where μ₀M is under 0.2 T.", "The dipolar part is summed over the spin density of the run without spin–orbit coupling. It leaves out each atom's field on itself, taking an atom to be all the points that lie nearest to it. With touching spheres as the atoms, it would be −0.005 meV per magnetic atom, in place of −0.006.", "In its projected form, r²SCAN sees the spin density only along the direction that is being tested, so a tilt of the spins away from that direction has no exchange field.", "The finest k-mesh has 15,552 points. The directions' energies are summed on it by tetrahedra, which have no smearing but converge more slowly with the k-mesh. The density, the spin and orbital moments and the elements' shares have a Gaussian smearing of 0.1 eV. The PAW data and the cutoff, of 561 eV, are the defaults of the DFT code."]}, "run_times": {"this_property": ["r²SCAN single point (4 atoms, 576 k-points, spin-polarised): 16 s on 4 vCPUs (Intel Xeon).", "NumPy and SciPy, dipolar sum over the spin density: 1 s on 4 vCPUs (Intel Xeon).", "r²SCAN single point with force-theorem magnetic anisotropy, continued from the converged state, 2 runs (4 atoms, 576 k-points, spin-polarised): 1.7 min (4,608-point k-mesh for the non-self-consistent bands) and 3.6 min (15,552-point k-mesh for the non-self-consistent bands) on 4 vCPUs (Intel Xeon).", "Together these used 22 vCPU-minutes."]}}